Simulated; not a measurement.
{"material": "amorphous Sn₅₃In₄₇ oxide", "family": "amorphous oxide semiconductors", "design": {"base": "Sn", "second": "In", "second_percent": 47, "third": null, "third_percent": 0, "fourth": null, "fourth_percent": 0}, "nominal_atomic_percent": {"In": 17.0, "O": 63.83, "Sn": 19.17}, "method": "One cell of this glass, which learned potentials quenched from the melt and DFT then relaxed. One cell's values scatter about the glass's. Springs kept the hot anions from pairing. So fast a quench leaves more disorder than a real glass has, and the composition may really crystallise or unmix. VASP then calculated the cells in r²SCAN+rVV10 at one k-point, without spin. A cell counts as relaxed if no force is over 0.15 eV/Å. A learned potential proposes how the ions follow a strain or a field, and directions in which it slides are pinned. That can leave one cell's modulus a fifth too high. The moduli are Voigt's averages, an upper bound. Neighbours are counted within 1.32 times the cation's usual distance to its three nearest anions, and their means are over the cations. The mean bond length averages each kind of bond's median. The formation energy is from the elements' crystals and molecules, whose runs had their own cutoff and k-meshes, with no correction. The electrons' responses are plain r²SCAN's. ε∞ is from our DFT code, by perturbation theory on a 3×3×3 mesh, with the cells as VASP had relaxed them. The ions' part of κ is VASP's, with Born charges from a finite field at one k-point. The spectrum is VASP's, of independent electrons on a 3×3×3 mesh, with the empty bands raised by HSE06's shift. Tauc's line is fitted where α is 30,000 to 200,000 per cm, and no gap is given where it ends well below the cells' lowest transitions. The index is at 633 nm, from our DFT code's ε∞, with that spectrum's dispersion.", "check_against_measurements": {"summary": "Against measurements on dense films and bulk glasses of oxides and oxynitrides, this method's mean error, and its root-mean-square error in a change, were: density 1% low and 5% (45 cases); Young's modulus 18% low and 21% (29 cases); index 1% high and 3% (34 cases); dielectric constant κ 3% low and 37% (76 cases); Tauc gap 13% low and 23% (31 cases, and 1 with no value). Over amorphous materials of all sorts, they were 1% high and 2% for 50 bond lengths, and 1% high and 13% for 53 coordination numbers. No formation energy or thermal conductivity was compared. Those cases had ε∞ from VASP's finite field at one k-point, so the index and κ with our DFT code's ε∞ haven't been compared with measurements.", "properties": {"density": {"bar": "met", "least_change_taken_as_resolved": "12%"}, "Young's modulus": {"bar": "missed, with an error in a change of 21% (23% among films), against a bar of 11% and 64% for predicting no change", "least_change_taken_as_resolved": "26%"}, "refractive index": {"bar": "missed, with an error in a change of 4.1% among films, against a bar of 3.5% and 19% for predicting no change", "least_change_taken_as_resolved": "7%"}, "dielectric constant κ": {"bar": "missed, with an error in a change of 37% (45% among films), against a bar of 15% and 90% for predicting no change", "least_change_taken_as_resolved": "57%"}, "mean bond length": {"bar": "missed, with an error in a change of 2.7% among films, against a bar of 2% and 22% for predicting no change", "least_change_taken_as_resolved": "4%"}, "mean coordination number": {"bar": "missed, with an error in a change of 13% (15% among films), against a bar of 10% and 69% for predicting no change", "least_change_taken_as_resolved": "17%"}}}, "atoms_in_the_cell": {"In": 18, "O": 65, "Sn": 19}, "density_g_per_cm3": 6.632, "youngs_modulus_gpa": 107.332, "mean_coordination": 5.703, "mean_bond_length_angstrom": 2.102, "formation_energy_ev_per_atom": -1.772, "static_dielectric_constant": 14.476, "refractive_index": 2.14, "bulk_modulus_gpa": 101.867, "shear_modulus_gpa": 40.521, "electronic_dielectric_constant": 4.328, "hse06_gap_between_levels_at_gamma_ev": 2.23, "failures": [], "structure_from_the_learned_potential": {"cubic_cell_side_angstrom": 11.066, "positions_angstrom": {"In": [[6.583, 0.145, 6.322], [7.351, 4.381, 6.159], [3.151, 9.72, 7.216], [7.176, 4.713, 0.821], [7.186, 2.042, 9.125], [6.173, 9.205, 8.855], [0.569, 9.776, 9.991], [9.243, 10.041, 8.089], [0.964, 7.161, 7.34], [2.744, 8.008, 4.315], [6.074, 8.159, 1.594], [3.137, 0.642, 4.149], [0.057, 10.035, 5.746], [8.825, 7.454, 5.63], [10.838, 8.24, 2.589], [2.115, 4.183, 8.581], [1.272, 1.359, 7.497], [5.652, 0.553, 1.172]], "O": [[2.841, 2.424, 10.67], [6.497, 3.25, 4.421], [7.441, 6.857, 0.594], [6.483, 4.087, 10.041], [2.366, 5.91, 0.431], [3.186, 2.365, 7.93], [0.468, 2.874, 8.792], [1.936, 5.289, 6.719], [0.526, 3.968, 0.549], [3.03, 9.865, 3.256], [4.283, 1.481, 2.599], [10.471, 6.335, 1.692], [9.91, 1.987, 3.93], [8.638, 3.022, 7.208], [4.073, 8.541, 5.748], [10.386, 10.143, 3.71], [4.543, 10.53, 8.495], [9.156, 9.423, 6.101], [6.432, 9.129, 6.661], [9.7, 4.907, 10.162], [8.604, 2.181, 10.542], [3.59, 3.158, 4.802], [4.134, 7.705, 0.85], [1.864, 7.675, 2.418], [1.505, 1.417, 2.894], [7.589, 0.608, 4.526], [4.608, 0.754, 5.668], [7.455, 11.033, 8.296], [0.939, 2.86, 5.946], [5.397, 5.079, 2.039], [6.288, 10.128, 2.425], [10.413, 0.759, 6.808], [7.03, 6.372, 5.484], [6.691, 9.454, 10.928], [3.755, 10.713, 0.435], [1.165, 5.993, 9.235], [4.928, 7.541, 3.311], [0.651, 9.96, 1.339], [8.636, 4.076, 2.24], [10.021, 6.547, 7.17], [9.643, 10.23, 10.188], [10.213, 7.489, 10.314], [5.213, 7.302, 9.251], [8.991, 8.951, 1.809], [10.127, 6.945, 4.131], [3.767, 5.167, 9.342], [8.76, 0.678, 2.064], [0.231, 1.513, 0.591], [0.173, 9.258, 7.954], [6.551, 2.509, 1.818], [1.947, 0.048, 9.015], [3.133, 3.942, 2.252], [9.208, 4.342, 4.995], [7.541, 8.476, 4.094], [1.981, 8.494, 10.702], [7.505, 5.605, 8.007], [5.28, 4.498, 6.936], [2.724, 7.938, 8.159], [1.991, 11.019, 5.966], [3.047, 5.892, 4.094], [5.561, 1.32, 10.313], [6.251, 2.039, 7.28], [8.149, 8.189, 8.939], [0.697, 4.294, 3.448], [1.119, 8.249, 5.538]], "Sn": [[3.681, 0.824, 9.798], [4.572, 2.628, 6.494], [10.006, 5.136, 3.286], [10.017, 2.6, 5.863], [1.907, 2.665, 1.317], [8.147, 10.167, 3.267], [10.364, 2.891, 10.397], [5.855, 7.945, 5.087], [8.015, 2.301, 3.236], [8.561, 8.642, 10.96], [1.952, 4.398, 4.946], [0.333, 5.922, 0.01], [4.973, 3.308, 3.006], [3.516, 6.039, 2.102], [2.668, 9.3, 1.37], [5.663, 5.372, 8.754], [3.219, 7.067, 9.924], [10.807, 0.549, 2.31], [9.097, 6.353, 8.895]]}}, "structure_relaxed_by_dft": {"cubic_cell_side_angstrom": 11.032, "positions_angstrom": {"In": [[6.567, 0.141, 6.299], [7.318, 4.345, 6.157], [3.147, 9.685, 7.196], [7.197, 4.684, 0.779], [7.167, 2.047, 9.085], [6.157, 9.186, 8.825], [0.561, 9.744, 9.968], [9.217, 10.041, 8.056], [0.963, 7.121, 7.335], [2.728, 7.969, 4.307], [6.075, 8.126, 1.584], [3.133, 0.655, 4.137], [0.06, 9.99, 5.729], [8.78, 7.423, 5.641], [10.803, 8.212, 2.593], [2.112, 4.144, 8.615], [1.262, 1.345, 7.477], [5.66, 0.537, 1.146]], "O": [[2.82, 2.461, 10.606], [6.482, 3.242, 4.387], [7.436, 6.837, 0.563], [6.446, 4.067, 9.989], [2.367, 5.887, 0.426], [3.195, 2.332, 7.922], [0.437, 2.862, 8.756], [1.934, 5.242, 6.727], [0.513, 3.966, 0.546], [3.011, 9.832, 3.261], [4.294, 1.46, 2.585], [10.423, 6.32, 1.691], [9.896, 1.975, 3.913], [8.655, 3.043, 7.246], [4.051, 8.462, 5.758], [10.348, 10.112, 3.704], [4.535, 10.512, 8.461], [9.116, 9.4, 6.074], [6.405, 9.093, 6.635], [9.622, 4.901, 10.164], [8.541, 2.205, 10.551], [3.58, 3.124, 4.773], [4.136, 7.693, 0.832], [1.859, 7.634, 2.405], [1.506, 1.411, 2.879], [7.571, 0.618, 4.513], [4.587, 0.728, 5.672], [7.42, 11.015, 8.275], [0.939, 2.826, 5.913], [5.406, 5.076, 2.012], [6.264, 10.093, 2.432], [10.36, 0.745, 6.801], [6.987, 6.328, 5.466], [6.667, 9.455, 10.899], [3.729, 10.705, 0.429], [1.128, 5.953, 9.207], [4.908, 7.513, 3.288], [0.647, 9.932, 1.341], [8.639, 4.051, 2.212], [9.989, 6.501, 7.153], [9.606, 10.235, 10.16], [10.198, 7.493, 10.287], [5.218, 7.29, 9.232], [8.961, 8.92, 1.807], [10.074, 6.921, 4.131], [3.756, 5.163, 9.32], [8.728, 0.67, 2.048], [0.217, 1.504, 0.575], [0.173, 9.218, 7.93], [6.543, 2.504, 1.785], [1.933, 0.05, 8.999], [3.139, 3.927, 2.221], [9.164, 4.31, 4.978], [7.506, 8.429, 4.071], [1.971, 8.465, 10.676], [7.474, 5.606, 7.977], [5.231, 4.5, 6.906], [2.719, 7.91, 8.152], [1.981, 10.978, 5.945], [3.058, 5.856, 4.089], [5.543, 1.336, 10.267], [6.285, 2.085, 7.2], [8.133, 8.185, 8.898], [0.71, 4.296, 3.429], [1.099, 8.194, 5.519]], "Sn": [[3.668, 0.844, 9.756], [4.558, 2.616, 6.471], [9.975, 5.118, 3.281], [9.98, 2.582, 5.858], [1.894, 2.666, 1.301], [8.125, 10.131, 3.271], [10.307, 2.892, 10.365], [5.825, 7.9, 5.07], [7.995, 2.295, 3.214], [8.542, 8.639, 10.92], [1.956, 4.375, 4.944], [0.333, 5.919, 0.023], [4.973, 3.296, 2.964], [3.519, 6.022, 2.094], [2.664, 9.281, 1.369], [5.636, 5.364, 8.716], [3.232, 7.061, 9.911], [10.774, 0.553, 2.304], [9.064, 6.342, 8.879]]}}, "run_times": ["melt and quench on the learned potential PET-MAD-S 1.6, 3 runs (97 atoms): 3,631 to 4,503 s each on 16 vCPUs (AMD EPYC, Intel Xeon).", "r²SCAN response to a field in our DFT code, 4 runs (97 to 102 atoms): 26 to 31 s each on one H100."]}